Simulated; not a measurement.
{"formula": "La6BiSb2Se3", "space_group": "C2/m", "property": "orbital make-up of the electronic states", "method": {"name": "r²SCAN+rVV10, with Löwdin's projections of the states", "program": "our DFT code", "known_error": "In our tests on 61 crystals, our DFT code and VASP agreed within 0.05 eV on a centre and 1 point on a share nine times in ten, but another choice of orbitals often changes a share by 10 to 60% of itself, and typically moves a centre by 0.1 eV, or by 0.3 for an early metal's d and 0.7 for a metal's p."}, "notes": ["Our DFT code projects the states on free atoms' orbitals, made orthogonal by Löwdin's method, and our own script averages over energy, so counts and shares are approximate.", "A shell's centre is the mean energy of the middle 80% of its filled states, over all its element's atoms, and its marks are the means around their 10% and 90% points. Its count includes its share of the bonds, so a formally empty shell has one too.", "Energies are from the Fermi level, and states are counted down to −12 eV, or −17 for La 5d, Bi 6s, Bi 6p, Sb 5s, Sb 5p and Se 4p. A shell may have gaps between its marks, so its centre is a mean and needn't be a level. Weight in a distant band can pull a mark far out, and the centre too.", "Densities of states are of both spins, and are converged to about 5%, except beside narrow peaks and in dips. Those at the Fermi level are averaged over about 0.1 eV, so beside a steep edge they take in its tail.", "The rest of the states lies in shells that aren't named, such as most elements' outer s, or in no orbital, as between the atoms. Most metals' empty p shells aren't projected on, so their neighbours' counts and shares take in part of that weight.", "The d shell of La is wide enough to take in part of the neighbours' states, so its weight in the filled states and at the Fermi level can be too high.", "The f shell of La is empty in the free atom, so its count is mixed in from other states, and its weight in the filled states and at the Fermi level depends much on the projection.", "These states are calculated without spin–orbit coupling, which would split Bi 6p, Sb 5p and Se 4p."], "structure": {"cell": {"a": 19.464, "b": 4.485, "c": 8.921, "beta": 102.84}, "sites": [["La", "4i", 0.1646, 0, 0.5883], ["La", "4i", 0.1705, 0, 0.0793], ["La", "4i", 0.498, 0, 0.2603], ["Bi", "2a", 0, 0, 0], ["Sb", "4i", 0.3333, 0, 0.6669], ["Se", "2c", 0, 0, 0.5], ["Se", "4i", 0.3339, 0, 0.1667]], "relaxed_in": "r²SCAN+rVV10", "starting_structure": "a calculated one from the Alexandria database"}, "values": {"filled_shells": {"La 5d": {"electrons_per_atom": 2.0, "centre_eV": null, "lower_mark_eV": null, "upper_mark_eV": -0.4}, "La 4f": {"electrons_per_atom": 0.2, "centre_eV": -2.05, "lower_mark_eV": -4.5, "upper_mark_eV": -0.2}, "Bi 6s": {"electrons_per_atom": 1.5, "centre_eV": -10.8, "lower_mark_eV": -10.9, "upper_mark_eV": -10.7}, "Bi 6p": {"electrons_per_atom": 3.6, "centre_eV": -2.24, "lower_mark_eV": -3.1, "upper_mark_eV": -1.6}, "Sb 5s": {"electrons_per_atom": 1.5, "centre_eV": -9.21, "lower_mark_eV": -9.4, "upper_mark_eV": -9.0}, "Sb 5p": {"electrons_per_atom": 3.7, "centre_eV": -2.38, "lower_mark_eV": -3.2, "upper_mark_eV": -1.8}, "Se 4p": {"electrons_per_atom": 4.5, "centre_eV": -4.31, "lower_mark_eV": -4.8, "upper_mark_eV": -3.4}}, "states_at_the_fermi_level_per_eV_per_atom": 0.45, "mean_states_per_eV_per_atom_in_ranges_from_the_fermi_level": {"−1.5 to 0 eV": 0.19, "−0.3 to 0 eV": 0.39, "0 to 0.3 eV": 0.46, "0 to 1.5 eV": 1.08}, "shares_at_the_fermi_level_percent": {"La 5d": 72, "La 4f": 14, "Sb 5p": 4, "Se 4p": 3, "Bi 6p": 2, "the rest": 5}, "states_at_the_fermi_level_per_eV_per_atom_of_its_element": {"La 5d": 0.64, "La 4f": 0.13, "Bi 6s": 0.002, "Bi 6p": 0.12, "Sb 5s": 0.002, "Sb 5p": 0.096, "Se 4p": 0.052}}, "ground_state": {"method": "r²SCAN+rVV10", "program": "our DFT code", "energy_above_hull_meV_per_atom": 10, "magnetic_order": "none"}, "notes_on_the_results": {"notes": ["Part of La 5d lies far down, among the s bands, which pull its lower mark down to −8.0 eV, and can pull its centre too, which comes out at −2.90 eV, so neither is given as a value.", "Within 1.5 eV of the Fermi level the density of states, per eV and atom and averaged over about 0.1 eV, is highest (5.09) at the upper end of that range. Within 1.5 eV of the Fermi level it is lowest (0.030) at −1.15 eV."]}, "run_times": {"this_property": ["Our DFT code, r²SCAN+rVV10 single point with density of states (12 atoms, 256 k-points, 1,800-point k-mesh for the density of states): 2.2 min on 16 vCPUs (AMD EPYC)."]}}